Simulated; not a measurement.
{"formula": "CrTiVSe4", "space_group": "Cm", "property": "magnetocrystalline anisotropy and orbital moments", "method": {"name": "r²SCAN with spin–orbit coupling, by second variation with a local stand-in for r²SCAN's exchange–correlation kernel in the spins' response", "program": "dft", "known_error": "Our tests hardly cover such a crystal, and so don't give its error."}, "notes": ["These values belong to the calculated collinear order, which may well not be the real one, and another order would have others.", "In the calculated order, spins are opposed in all of the Cr–V pairs at 3.10 Å and in none of the Ti–V pairs at 3.10 Å. The real crystal's pattern can be another.", "Orbital moments are means over a site's atoms, within atomic spheres, in second variation, and positive where parallel to the atom's spin.", "The finest k-mesh has 432 points, with 156 empty bands and a smearing of 0.05 eV.", "The anisotropy is for 0 K, and includes the dipolar energy. We haven't tested the orbital moments against measurements.", "An element's sites are numbered as they come in the structure.", "The remaining notes are on the crystal's structure and ground state.", "r²SCAN can choose the wrong magnetic order, or give one to a crystal that really has none."], "caution": "Some of these results are doubtful; see the notes after them.", "structure": {"cell": {"a": 13.449, "b": 3.649, "c": 6.382, "beta": 117.01}, "sites": [["Cr", "2a", 0, 0, 0], ["Ti", "2a", 0.4848, 0, 0.4303], ["V", "2a", 0.742, 0, 0.7253], ["Se", "2a", 0.1095, 0, 0.7518], ["Se", "2a", 0.3799, 0, 0.7032], ["Se", "2a", 0.6237, 0, 0.2631], ["Se", "2a", 0.861, 0, 0.1708]], "relaxed_in": "r²SCAN", "starting_structure": "a calculated one, made by putting other elements into a structure from the Materials Project or the Crystallography Open Database and relaxing it with the learned potential PET-OMat"}, "values": {"anisotropy_constant_MJ_per_m3": 0.19, "anisotropy_energy_meV_per_magnetic_atom": 0.055, "easy_axis": "[0.34 0 1]", "hard_axis": "[1 0 −0.81]", "direction_is_clear_of_the_known_error": null, "orbital_moments_μB": {"spins along [0.34 0 1]": {"Cr": 0.003, "Ti": -0.014, "V": -0.018, "Se1": 0.002}, "spins along b": {"Cr": 0.002, "Ti": -0.016, "V": -0.015, "Se1": 0.002}}}, "ground_state": {"method": "r²SCAN", "program": "dft", "energy_above_hull_meV_per_atom": 26, "magnetic_order": "antiferromagnetic"}, "notes_on_the_results": {"notes": ["These values may be far off, even in sign, since it is an insulator whose Ti has 0 of one spin's d orbitals, and none of the other's, over 80% full.", "Spin–orbit coupling is added to the collinear state by second variation. In r²SCAN the spin moments within atomic spheres are Cr ±2.83, Ti ±0.77, V ±2.30, Se1 ±0.06, Se2 ±0.04, Se3 ±0.04 μB. The magnetic atoms are taken to be those of Cr, Ti and V. Without spin–orbit coupling, and on a rough k-mesh, the gap is about 0.3 eV.", "The easiest direction comes out as [0.34 0 1]. Spins along b cost 0.055 meV per magnetic atom more, and along [1 0 −0.81], the hardest, 0.096. The barrier between the first two is K = 0.190 MJ/m³, to within about 0.001 from the k-points and their smearing. In our tests on insulators semilocal functionals have missed by as much as this K, so which direction is easiest is in some doubt.", "In meV per magnetic atom, the energy along b less that along [0.34 0 1] is made of +0.080 from spin–orbit coupling in second variation and −0.025 from the dipolar fields of every atom's moment, an anion's too (without a sample's shape). Half the change in each element's spin–orbit energy is Cr +0.007, Ti +0.013, V +0.012, Se +0.047. That splits what two elements cause together equally between them, and would add up to the first part if second order were exact.", "The DFT code's own check of how the spins respond is poor here, so second variation may be far off a self-consistent result.", "The remaining notes are on the crystal's structure and ground state.", "Against the structure on which the magnetic orders were first compared, the lowest one's relaxation shifts atoms by up to 0.10 Å.", "Calculated moments can open a gap as narrow as this crystal's in one that is really a metal, as r²SCAN's do in TaSe₂, though a real gap may also be wider."]}, "run_times": {"this_property": ["r²SCAN single point with force-theorem magnetic anisotropy, stopped by an error, 4 runs (14 atoms, 54 k-points, spin-polarised): from 67 s to 4.9 min (432-point k-mesh for the non-self-consistent bands) on 16 vCPUs (AMD EPYC), summing to 12 min.", "r²SCAN single point with force-theorem magnetic anisotropy, 2 runs (14 atoms, 54 k-points, spin-polarised): 83 s and 3.7 min (432-point k-mesh for the non-self-consistent bands) on 16 vCPUs (AMD EPYC).", "pymatgen, Ewald sums of magnetic dipoles: 1 s on 4 vCPUs (Intel Xeon).", "Together these used 4.7 vCPU-hours."]}}